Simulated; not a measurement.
{"formula": "Bi3AlS6", "space_group": "Cmc2_1", "property": "dielectric response", "method": {"name": "r²SCAN perturbation theory for the field, and r²SCAN+rVV10 finite displacements for the vibrations, at 0 K", "program": "dft", "known_error": "In our tests of r²SCAN on salts of Pb or Bi, without spin–orbit coupling, the static permittivity was typically 17% from the measured one and up to 68% (12 crystals), and the electronic permittivity was typically 26% too low where it was over 10 (6 crystals)."}, "notes": ["r²SCAN can greatly overstate the polar distortion of a salt of Pb or Bi, and the frequencies and the static permittivity may then be well off.", "The indices and the reflectance, at normal incidence, hold well below the gap and above the vibrations, and the polarisability is by Clausius and Mossotti's relation. A single permittivity is a mean over directions, and the single index and the reflectance follow from the mean electronic permittivity. The principal indices are listed lowest first, and the birefringence is their spread.", "Tensors have x along a and y in the plane of a and b, and a Born tensor is that of the atom at its site's listed position, with a row for each direction of the field. An element's sites are numbered in the structure's order.", "The listed frequencies are harmonic, at Γ and transverse, with each degenerate set given once. Stability away from Γ wasn't calculated.", "The static permittivity is for a cell that keeps its shape, so it leaves out any part from a piezoelectric strain.", "The remaining notes are on the crystal's structure and ground state.", "Without spin–orbit coupling, the gap in r²SCAN+rVV10 of a compound of Pb, Bi or Po can be far wider than the real one, as it is in PbTe and Bi₂Te₃.", "With spin–orbit coupling a gap in r²SCAN+rVV10 is usually too narrow, so it needn't be nearer the real one than the gap without."], "structure": {"cell": {"a": 10.965, "b": 13.591, "c": 6.534}, "sites": [["Bi", "4a", 0, 0.1032, 0], ["Bi", "8b", 0.1858, 0.396, 0.0675], ["Al", "4a", 0, 0.3018, 0.6145], ["S", "4a", 0, 0.2801, 0.2763], ["S", "4a", 0, 0.454, 0.7527], ["S", "8b", 0.1609, 0.027, 0.2866], ["S", "8b", 0.163, 0.2357, 0.7781]], "relaxed_in": "r²SCAN+rVV10", "starting_structure": "a calculated one from the Alexandria database"}, "values": {"static_permittivity": 61.2, "electronic_permittivity": 10.6, "ionic_permittivity": 50.6, "refractive_index": 3.25, "principal_refractive_indices": [3.219, 3.232, 3.307], "birefringence": 0.088, "reflectance_below_the_gap": 0.281, "electronic_polarisability_Å3_per_formula_unit": 44.3, "static_permittivity_tensor": [[82.1, 0, 0], [0, 60.9, 0], [0, 0, 40.6]], "electronic_permittivity_tensor": [[10.9, 0, 0], [0, 10.4, 0], [0, 0, 10.4]], "born_charges_e": [{"site": "Bi1", "mean": 5.33, "tensor": [[6.01, 0, 0], [0, 5.0, -0.37], [0, -0.66, 4.98]]}, {"site": "Bi2", "mean": 5.81, "tensor": [[6.37, 0.55, 0.29], [0.35, 5.65, -0.17], [0.58, -0.01, 5.41]]}, {"site": "Al", "mean": 2.52, "tensor": [[1.89, 0, 0], [0, 1.97, -0.28], [0, 0.2, 3.72]]}, {"site": "S1", "mean": -3.03, "tensor": [[-2.67, 0, 0], [0, -2.6, 0.01], [0, 0.21, -3.84]]}, {"site": "S2", "mean": -3.49, "tensor": [[-3.95, 0, 0], [0, -3.47, 1.06], [0, 0.62, -3.06]]}, {"site": "S3", "mean": -3.37, "tensor": [[-4.1, -0.24, -0.99], [-0.13, -2.47, -0.25], [-0.69, -0.19, -3.52]]}, {"site": "S4", "mean": -3.11, "tensor": [[-2.91, 0.45, 0.82], [0.5, -3.63, -0.83], [0.71, -0.61, -2.79]]}], "infrared_active_frequencies_cm-1": [35, 35, 37, 43, 54, 58, 72, 80, 85, 95, 100, 103, 112, 118, 121, 127, 149, 152, 159, 165, 169, 170, 183, 188, 193, 196, 196, 197, 203, 205, 236, 237, 251, 267, 271, 285, 308, 343, 347, 409, 409, 410, 461, 461], "permittivity_that_each_adds": [1.16, 6.38, 0.84, 1.95, 1.04, 0.4, 18.9, 0.04, 0.39, 4.2, 3.16, 3.93, 0.14, 0.39, 1.52, 0.02, 0.21, 0.21, 0.32, 1.08, 0.24, 0.35, 0.02, 0.95, 0.64, 0.03, 0.03, 0.12, 0.64, 0.06, 0.0, 0.18, 0.18, 0.03, 0.04, 0.16, 0.0, 0.06, 0.01, 0.02, 0.18, 0.18, 0.22, 0.01], "other_optical_frequencies_cm-1": [26, 37, 68, 70, 119, 148, 163, 169, 185, 217, 228, 295, 417], "highest_polar_longitudinal_frequency_cm-1": 480}, "ground_state": {"method": "r²SCAN+rVV10", "program": "dft", "energy_above_hull_meV_per_atom": 36, "magnetic_order": "none"}, "notes_on_the_results": {"notes": ["Of the 50.6 that the ions add to the mean permittivity, 18.9 comes from the vibration at 72 cm⁻¹ (kinetic energy 64% S, 23% Bi and 13% Al), 6.38 from that at 35 cm⁻¹ (95% Bi) and 4.20 from that at 95 cm⁻¹ (48% S, 39% Bi and 13% Al). The lowest vibration that adds 0.1 or more is at 35 cm⁻¹ (98% Bi), and adds 1.16. The polar vibrations' mean frequency, weighted by what each adds and taken over inverse squares, is 61 cm⁻¹.", "The lowest optical vibration's kinetic energy is 98% Bi, and the highest one's 66% Al and 33% S."]}, "run_times": {"this_property": ["r²SCAN+rVV10 finite-difference Γ-point phonons with their ground state (20 atoms, 36 k-points): 2.9 min on 16 vCPUs (AMD EPYC).", "r²SCAN DFPT permittivity and Born charges with their ground state (20 atoms, 36 k-points, further k-points of its own for the field's response): 43 s on 16 vCPUs (AMD EPYC).", "Together these used 58 vCPU-minutes."]}}